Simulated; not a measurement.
{"series": "The ions of Ti(OMe2)X4, in the gas", "what_changes": "the ligand X", "about": "These values are gathered from the members' own records, and the series may have further members that aren't given here. A pair of members is compared in the methods that have both. The methods disagree on it if two put it in opposite orders, each by more than any stated margin, and it's otherwise too close to tell if one is within that margin. Signs are counted likewise. A percentage is null where the mean size is within the margin. Agreement between methods doesn't show that they're right.", "quantities": [{"quantity": "the vertical ionisation energy, in eV", "methods_and_checks": ["Single points in PySCF, in a triple-zeta basis with diffuse functions (quadruple zeta for CCSD(T)), on ωB97X-D3(BJ) structures, with a shared spin–orbit shift and, unless the value is vertical, zero-point energy. A member may never have been made. The check that follows covers only the members that are marked as within it. On 24 measured vertical ionisation energies of transition metals' compounds (d⁰ and d¹⁰ halides and oxides, metallocenes and two carbonyls), ωB97M-V is off by a mean of 0.22 eV (2.3%), which passes the limit of 5% that was set beforehand, as do its trends."], "members": [{"member": "TiF4(OMe2) (X = F)", "ωB97M-V": 11.47, "PBE0-D3(BJ)": 11.29, "r²SCAN-D4": 11.04, "B2GP-PLYP-D3(BJ)": 11.57}, {"member": "TiCl4(OMe2) (X = Cl)", "ωB97M-V": 10.79, "PBE0-D3(BJ)": 10.4, "r²SCAN-D4": 10.04, "B2GP-PLYP-D3(BJ)": 10.68}, {"member": "Ti(OMe)4(OMe2) (X = OMe, methoxo)", "ωB97M-V": 9.3, "PBE0-D3(BJ)": 8.82, "r²SCAN-D4": 8.4, "B2GP-PLYP-D3(BJ)": 9.28}], "agreement": {"margin": 0.05, "all methods": {"on_each_member's_sign": {"agree": 3, "disagree": 0}, "on_each_pair's_order": {"agree": 3, "disagree": 0}}, "PBE0-D3(BJ) against ωB97M-V": {"on_each_member's_sign": {"agree": 3, "disagree": 0}, "on_each_pair's_order": {"agree": 3, "disagree": 0}, "mean_difference": -0.35, "mean_absolute_difference_as_percent_of_the_mean_size": 3.3, "mean_absolute_difference_in_changes_between_members_as_percent_of_their_mean_size": 13.8}, "r²SCAN-D4 against ωB97M-V": {"on_each_member's_sign": {"agree": 3, "disagree": 0}, "on_each_pair's_order": {"agree": 3, "disagree": 0}, "mean_difference": -0.693, "mean_absolute_difference_as_percent_of_the_mean_size": 6.6, "mean_absolute_difference_in_changes_between_members_as_percent_of_their_mean_size": 21.7}, "B2GP-PLYP-D3(BJ) against ωB97M-V": {"on_each_member's_sign": {"agree": 3, "disagree": 0}, "on_each_pair's_order": {"agree": 3, "disagree": 0}, "mean_difference": -0.01, "mean_absolute_difference_as_percent_of_the_mean_size": 0.7, "mean_absolute_difference_in_changes_between_members_as_percent_of_their_mean_size": 9.7}}}, {"quantity": "the adiabatic ionisation energy, in eV", "methods_and_checks": ["Single points in PySCF, in a triple-zeta basis with diffuse functions (quadruple zeta for CCSD(T)), on ωB97X-D3(BJ) structures, with a shared spin–orbit shift and, unless the value is vertical, zero-point energy. A member may never have been made. Each ion has the lowest form that any start reached. Other isomers weren't searched for, and may lie lower. The check that follows covers only the members that are marked as within it. On 23 measured adiabatic ionisation energies of transition metals' compounds (small oxides, carbonyls, Cp compounds and three monofluorides), ωB97M-V is off by a mean of 0.22 eV (2.9%), which passes the limit of 5% that was set beforehand, as do its trends."], "members": [{"member": "TiF4(OMe2) (X = F)", "note": "TiF4(OMe2)⁺ has 1 stretched or broken Ti–O bond (4.20 Å). Without the long bond, its pieces are TiF4 (Hirshfeld charge +0.07) and C2H6O (Hirshfeld charge +0.93). So this value isn't comparable with an intact ion's.", "ωB97M-V": 10.16, "PBE0-D3(BJ)": 9.92, "r²SCAN-D4": 9.89, "B2GP-PLYP-D3(BJ)": 10.27}, {"member": "TiCl4(OMe2) (X = Cl)", "ωB97M-V": 9.7, "PBE0-D3(BJ)": 9.52, "r²SCAN-D4": 9.48, "B2GP-PLYP-D3(BJ)": 9.63}, {"member": "Ti(OMe)4(OMe2) (X = OMe, methoxo)", "ωB97M-V": 8.14, "PBE0-D3(BJ)": 7.96, "r²SCAN-D4": 7.88, "B2GP-PLYP-D3(BJ)": 8.11}], "agreement": {"margin": 0.05, "all methods": {"on_each_member's_sign": {"agree": 3, "disagree": 0}, "on_each_pair's_order": {"agree": 3, "disagree": 0}}, "PBE0-D3(BJ) against ωB97M-V": {"on_each_member's_sign": {"agree": 3, "disagree": 0}, "on_each_pair's_order": {"agree": 3, "disagree": 0}, "mean_difference": -0.2, "mean_absolute_difference_as_percent_of_the_mean_size": 2.1, "mean_absolute_difference_in_changes_between_members_as_percent_of_their_mean_size": 3.0}, "r²SCAN-D4 against ωB97M-V": {"on_each_member's_sign": {"agree": 3, "disagree": 0}, "on_each_pair's_order": {"agree": 3, "disagree": 0}, "mean_difference": -0.25, "mean_absolute_difference_as_percent_of_the_mean_size": 2.7, "mean_absolute_difference_in_changes_between_members_as_percent_of_their_mean_size": 2.5}, "B2GP-PLYP-D3(BJ) against ωB97M-V": {"on_each_member's_sign": {"agree": 3, "disagree": 0}, "on_each_pair's_order": {"agree": 3, "disagree": 0}, "mean_difference": 0.00333, "mean_absolute_difference_as_percent_of_the_mean_size": 0.7, "mean_absolute_difference_in_changes_between_members_as_percent_of_their_mean_size": 8.9}}}, {"quantity": "the adiabatic electron affinity, in eV", "methods_and_checks": ["Single points in PySCF, in a triple-zeta basis with diffuse functions (quadruple zeta for CCSD(T)), on ωB97X-D3(BJ) structures, with a shared spin–orbit shift and, unless the value is vertical, zero-point energy. A member may never have been made. Each ion has the lowest form that any start reached. Other isomers weren't searched for, and may lie lower. The check that follows covers only the members that are marked as within it. On 36 measured adiabatic electron affinities of transition metals' compounds (mostly oxides and carbonyls, with only two halides), ωB97M-V is off by a mean of 0.20 eV (9.8%), which passes the limit of 12% that was set beforehand, as do its trends."], "members": [{"member": "TiF4(OMe2) (X = F)", "ωB97M-V": 1.37, "PBE0-D3(BJ)": 1.16, "r²SCAN-D4": 0.74, "B2GP-PLYP-D3(BJ)": 1.21}, {"member": "TiCl4(OMe2) (X = Cl)", "ωB97M-V": 2.97, "PBE0-D3(BJ)": 2.67, "r²SCAN-D4": 2.29, "B2GP-PLYP-D3(BJ)": 2.48}, {"member": "Ti(OMe)4(OMe2) (X = OMe, methoxo)", "ωB97M-V": 0.51, "PBE0-D3(BJ)": 0.31, "r²SCAN-D4": 0.02, "B2GP-PLYP-D3(BJ)": 0.16}], "agreement": {"margin": 0.05, "all methods": {"on_each_member's_sign": {"agree": 2, "disagree": 0, "too_close_to_tell": 1}, "on_each_pair's_order": {"agree": 3, "disagree": 0}}, "PBE0-D3(BJ) against ωB97M-V": {"on_each_member's_sign": {"agree": 3, "disagree": 0}, "on_each_pair's_order": {"agree": 3, "disagree": 0}, "mean_difference": -0.237, "mean_absolute_difference_as_percent_of_the_mean_size": 14.6, "mean_absolute_difference_in_changes_between_members_as_percent_of_their_mean_size": 4.1}, "r²SCAN-D4 against ωB97M-V": {"on_each_member's_sign": {"agree": 2, "disagree": 0, "too_close_to_tell": 1}, "on_each_pair's_order": {"agree": 3, "disagree": 0}, "mean_difference": -0.6, "mean_absolute_difference_as_percent_of_the_mean_size": 37.1, "mean_absolute_difference_in_changes_between_members_as_percent_of_their_mean_size": 7.7}, "B2GP-PLYP-D3(BJ) against ωB97M-V": {"on_each_member's_sign": {"agree": 3, "disagree": 0}, "on_each_pair's_order": {"agree": 3, "disagree": 0}, "mean_difference": -0.333, "mean_absolute_difference_as_percent_of_the_mean_size": 20.6, "mean_absolute_difference_in_changes_between_members_as_percent_of_their_mean_size": 13.4}}}, {"quantity": "the peak of the total cross section for ionisation by electrons, in Å²", "methods_and_checks": ["The binary-encounter-Bethe (BEB) model, on PySCF's Hartree–Fock orbitals with its threshold moved to DFT's ionisation energy, or on G₀W₀'s levels from ωB97X-D3(BJ). Both have core potentials beyond Ne. On 1 measured peak cross section of a transition metal's compound, BEB on Hartree–Fock's levels is off by 0.30 Å² (2.0%), but that is too few to judge."], "members": [{"member": "TiF4(OMe2) (X = F)", "BEB on Hartree–Fock's levels": 12.8, "BEB on G₀W₀'s levels": 15.2}, {"member": "TiCl4(OMe2) (X = Cl)", "BEB on Hartree–Fock's levels": 21.8, "BEB on G₀W₀'s levels": 25.0}, {"member": "Ti(OMe)4(OMe2) (X = OMe, methoxo)", "BEB on Hartree–Fock's levels": 27.4, "BEB on G₀W₀'s levels": 32.4}], "agreement": {"BEB on G₀W₀'s levels against BEB on Hartree–Fock's levels": {"on_each_member's_sign": {"agree": 3, "disagree": 0}, "on_each_pair's_order": {"agree": 3, "disagree": 0}, "mean_difference": 3.53, "mean_absolute_difference_as_percent_of_the_mean_size": 17.1, "mean_absolute_difference_in_changes_between_members_as_percent_of_their_mean_size": 17.8}}}, {"quantity": "the mean static electronic polarisability, in Å³", "methods_and_checks": ["ωB97M-V without its VV10 term, in PySCF, with all electrons in x2c-TZVPPall and diffuse functions. The polarisability is the electronic part alone, from the dipole in small static fields. The check that follows covers only the members that are marked as within it. On 16 measured polarisabilities (of hydrides, halides, three metallocenes and OsO4), ωB97M-V is off by a mean of 0.31 Å³ (3.6%), which passes the limit of 6% that was set beforehand, as do its trends."], "members": [{"member": "TiF4(OMe2) (X = F)", "ωB97M-V": 9.73}, {"member": "TiCl4(OMe2) (X = Cl)", "ωB97M-V": 18.8}, {"member": "Ti(OMe)4(OMe2) (X = OMe, methoxo)", "ωB97M-V": 20.9}]}]}